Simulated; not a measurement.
{"formula": "Ca3Ag3Zn8", "space_group": "Immm", "property": "relaxed structure and formation energy", "method": {"name": "r²SCAN", "program": "dft", "known_error": "On alloys and other crystals with few anions or none in our tests, it missed measured formation enthalpies by 0.05 eV per atom and volumes by 1.5% on average. Its competing phases and elements may have used any of our builds. Put on one zero, their energies agreed within 0.13 meV per atom in nine of ten, but about one magnetic run in fifty ended in another state."}, "notes": ["A learned potential took the relaxation's first steps, and DFT finished it. No distortion of lower symmetry was looked for, except any that an order of spins or orbitals brings, so the crystal may be unstable against one.", "The hull is built from a list of measured and predicted phases of these elements, in the same method. Most of those were relaxed by a learned potential and then loosely by DFT, which in a few left the potential's cell as it was.", "In our tests the cohesive energies of 22 transition metals missed by 0.4 eV per atom on average, and a compound carries its elements' errors in proportion.", "The states at the Fermi level are averaged over about 0.1 eV.", "A label such as Ca1 counts that element's sites, in the structure's order.", "The formation energy is relative to fcc Ca, fcc Ag and hcp Zn.", "Our list of phases has no other structure of this formula, so none was compared."], "values": {"formation_energy_eV_per_atom": -0.255, "energy_above_hull_meV_per_atom": 12, "cohesive_energy_eV_per_atom": 2.16, "band_gap_eV": 0.0, "states_at_fermi_level_per_eV_per_atom": 0.39, "unenhanced_sommerfeld_coefficient_mJ_per_K2_per_mol_of_atoms": 0.92, "density_g_per_cm3": 6.08, "volume_Å3_per_atom": 18.86, "magnetic_order": "none", "dimensions_of_bonding": 3, "is_polar": false, "nearest_neighbours_Å": {"Zn–Zn": 2.56, "Ag–Zn": 2.65, "Ca–Zn": 3.06}, "neighbours": {"Ca1": "12 Zn (4 at 3.06 and 8 at 3.44 Å) and 4 Ag at 3.41 Å", "Ca2": "12 Zn at 3.09 to 3.38 Å and 4 Ag (2 at 3.21 and 2 at 3.39 Å)", "Ag1": "4 Zn at 2.69 Å, 4 Ag at 2.93 Å and 4 Ca at 3.39 Å [cuboctahedron]", "Ag2": "6 Zn (2 at 2.65 and 4 at 2.83 Å), 2 Ag at 2.93 Å and 4 Ca (2 at 3.21 and 2 at 3.41 Å)", "Zn1": "3 Zn (2 at 2.57 and 1 at 2.65 Å), 3 Ag (1 at 2.69 and 2 at 2.83 Å) and 4 Ca (1 at 3.06, 2 at 3.10 and 1 at 3.38 Å)", "Zn2": "4 Zn (1 at 2.56, 2 at 2.57 and 1 at 2.65 Å), 1 Ag at 2.65 Å and 5 Ca (2 at 3.09, 1 at 3.26 and 2 at 3.44 Å)"}, "lowest_mixture_of_other_formulas": [{"formula": "CaZn5", "space_group": "P6/mmm", "share_of_atoms": 0.333, "formation_energy_eV_per_atom": -0.263, "structure_is_from": "the Materials Project"}, {"formula": "CaAgZn5", "space_group": "Pnma", "share_of_atoms": 0.333, "formation_energy_eV_per_atom": -0.245, "structure_is_by_analogy": true}, {"formula": "Ca2Ag3Zn", "space_group": "Cm", "share_of_atoms": 0.333, "formation_energy_eV_per_atom": -0.294, "structure_is_from": "OQMD"}], "energy_above_that_mixture_meV_per_atom": 12}, "structure": {"cell": {"a": 4.411, "b": 9.052, "c": 13.228}, "sites": [["Ca", "2a", 0, 0, 0], ["Ca", "4i", 0, 0, 0.3057], ["Ag", "2d", 0.5, 0, 0.5], ["Ag", "4h", 0, 0.213, 0.5], ["Zn", "8l", 0, 0.276, 0.1336], ["Zn", "8l", 0, 0.3584, 0.3261]], "relaxed_in": "r²SCAN", "before_relaxation": {"source": "a calculated one from the Alexandria database", "space_group": "Immm", "cell": {"a": 4.368, "b": 9.397, "c": 13.388}, "sites": [["Ca", "2a", 0, 0, 0], ["Ca", "4i", 0, 0, 0.309], ["Ag", "2d", 0.5, 0, 0.5], ["Ag", "4h", 0, 0.2153, 0.5], ["Zn", "8l", 0, 0.2757, 0.1338], ["Zn", "8l", 0, 0.3625, 0.3259]]}}, "notes_on_the_results": {"notes": ["The relaxed crystal is itself among the listed phases, one from Alexandria.", "No lower state came from starting with parallel spins."]}, "run_times": {"relaxation_and_ground_state": ["The learned potential PET-MAD, first guess at the structure, which DFT may not use (14 atoms): 16 s on 4 vCPUs (Intel Xeon).", "r²SCAN single point, 5 runs (14 atoms): from 13 s (135 k-points, spin-polarised, light settings) to 63 s (324 k-points) on 4 vCPUs, summing to 2.8 min.", "r²SCAN relaxation (14 atoms, 135 k-points, 5 steps): 36 s on 4 vCPUs (Intel Xeon Platinum 8488C).", "r²SCAN relaxation (14 atoms, 324 k-points, 5 steps): 4 s on one H100 GPU.", "r²SCAN single point with band energies (14 atoms, 189 k-points, bands at 135 k-points): 46 s on 4 vCPUs (Intel Xeon 6975P-C).", "Together these used 18 vCPU-minutes and 4 s of an H100."]}}